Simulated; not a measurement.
{"formula": "SrPt2SbAs", "space_group": "P4/nmm", "property": "band gap", "method": {"name": "HSE06, without phonons or spin–orbit coupling", "program": "dft", "known_error": "In our tests HSE06 closed several narrow gaps, of up to 0.3 eV, and an optical one of 0.75 eV. A zero can also be false where the real crystal has a lower symmetry."}, "structure": {"origin_choice": 2, "cell": {"a": 4.609, "c": 10.217}, "sites": [["Sr", "2c", 0.25, 0.25, 0.261], ["Pt", "2a", 0.75, 0.25, 0], ["Pt", "2c", 0.25, 0.25, 0.6052], ["Sb", "2c", 0.25, 0.25, 0.865], ["As", "2b", 0.75, 0.25, 0.5]], "relaxed_in": "r²SCAN", "starting_structure": "a calculated one from the Open Quantum Materials Database"}, "values": {"band_gap_eV": 0.0, "band_gap_with_spin_orbit_eV": null}, "ground_state": {"method": "r²SCAN", "program": "dft", "energy_above_hull_meV_per_atom": 14, "band_gap_eV": 0.0, "band_gap_with_spin_orbit_eV": 0.0, "magnetic_order": "none"}, "notes_on_the_results": {"notes": ["HSE06 with spin–orbit coupling wasn't run, since so plain a metal would have no gap with it either."]}, "run_times": {"this_property": ["HSE06 single point with band energies (10 atoms, 64 k-points, bands at 4 k-points): 24 s on 16 vCPUs (AMD EPYC)."]}}